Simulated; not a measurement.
{"formula": "KLi3Ca4Cl12", "space_group": "Im-3", "property": "effective masses", "method": {"name": "r²SCAN+rVV10 without spin–orbit coupling or phonons, as the bare bands' conductivity masses, averaged over each edge's carriers at 300 K", "program": "The DFT code and BoltzTraP2 26.3.1", "known_error": "We have no test on bands as narrow as its holes', whose masses depend strongly on the functional, and whose real carriers often hop as small polarons, while in our tests the electrons' masses of 12 semiconductors were 8% off HSE06's."}, "notes": ["The distance to the next band is the least at one k-point, among the states within 0.1 eV of the edge.", "The remaining notes are on the crystal's structure and ground state.", "The gap of a halide in r²SCAN+rVV10 is typically 25 to 35% too narrow, by our tests."], "values": {"electron_mass_mₑ": 0.46, "electron_density_of_states_mass_mₑ": 0.45, "effective_density_of_conduction_states_at_300_K_per_cm3": 7.5e+18, "conduction_bottom_at": "Γ", "distance_to_the_next_conduction_band_eV": 0.43, "hole_mass_mₑ": 3.2, "hole_density_of_states_mass_mₑ": 6.3, "effective_density_of_valence_states_at_300_K_per_cm3": 4e+20, "valence_top_at": "H", "distance_to_the_next_valence_band_eV": 0.0}, "structure": {"cell": {"a": 9.99}, "sites": [["K", "2a", 0, 0, 0], ["Li", "6b", 0, 0.5, 0.5], ["Ca", "8c", 0.25, 0.25, 0.25], ["Cl", "24g", 0, 0.1695, 0.3159]], "relaxed_in": "r²SCAN+rVV10", "starting_structure": "a calculated one from the Alexandria database"}, "ground_state": {"method": "r²SCAN+rVV10", "program": "dft", "energy_above_hull_meV_per_atom": 52, "magnetic_order": "none"}, "notes_on_the_results": {"notes": ["Three bands meet at the valence top, to within 5 meV."]}, "run_times": {"this_property": ["r²SCAN+rVV10 single point with band energies, 2 runs (20 atoms, 3×3×3 k-mesh): 17 s (bands at 11 k-points) and 20 s (bands at 2 k-points) on 4 vCPUs (Intel Xeon).", "r²SCAN+rVV10 single point with band energies, 4 runs (20 atoms, 3×3×3 k-mesh): from 13 s (bands at 82 k-points) to 40 s (bands at 320 k-points) on 16 vCPUs (Intel Xeon), summing to 1.9 min.", "BoltzTraP2, band interpolation and Boltzmann transport (20 atoms, 10 bands, 179 irreducible k-points): 8 s on 4 vCPUs (AMD EPYC).", "Together these used 33 vCPU-minutes."]}}